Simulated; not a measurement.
{"formula": "TiVI6", "space_group": "P-31m", "property": "band gap", "method": {"name": "HSE06, without phonons or spin–orbit coupling, but for the values that name the coupling", "program": "dft", "known_error": "In our tests on 44 magnetic insulators of 3d metals, HSE06 missed the measured gap, mostly an edge of absorption, by 0.7 eV on average, and was usually too wide."}, "notes": ["Whether the gap is direct is judged in the zone of the magnetic cell, which is twice as large as the crystal's primitive cell and folds its bands.", "HSE06 can hold up moments and open a false gap in a compound that is really a metal, as many with one d electron or a mixed valence are.", "That is with the moments along c, and is only an estimate, since a magnet's band edges may be other states in the two methods.", "The remaining notes are on the crystal's structure and ground state.", "r²SCAN+U+rVV10 can choose the wrong magnetic order, or give one to a crystal that really has none."], "structure": {"cell": {"a": 7.094, "c": 6.616}, "sites": [["Ti", "1a", 0, 0, 0], ["V", "1b", 0, 0, 0.5], ["I", "6k", 0.3161, 0, 0.2442]], "relaxed_in": "r²SCAN+U+rVV10 (U = 1.4 eV on Ti and 1 eV on V)", "starting_structure": "a calculated one, made by putting other elements into a structure from the Materials Project or the Crystallography Open Database and relaxing it with the learned potential PET-OMat"}, "values": {"band_gap_eV": 1.34, "gap_type": "indirect", "least_direct_gap_eV": 1.42, "band_gap_with_spin_orbit_eV": 1.28, "sizes_of_the_largest_moments_within_atomic_spheres_μB": {"V": 2.51}}, "ground_state": {"method": "r²SCAN+U+rVV10", "program": "dft", "energy_above_hull_meV_per_atom": 11, "band_gap_eV": 0.91, "band_gap_with_spin_orbit_eV": 0.86, "magnetic_order": "antiferromagnetic"}, "notes_on_the_results": {"notes": ["The gap with spin–orbit coupling is HSE06's, less the 0.06 eV that the coupling takes from the gap in r²SCAN+U+rVV10 on this structure."]}, "run_times": {"this_property": ["HSE06 single point with band energies (16 atoms, 18 k-points, bands at 3 k-points, spin-polarised): 3.0 min on 16 vCPUs (Intel Xeon).", "HSE06 single point with band energies (16 atoms, 18 k-points, bands at 3 k-points, spin-polarised): 81 s on 32 vCPUs (Intel Xeon).", "PBEsol+U single point, 6 runs (16 atoms, 2×2×2 k-mesh, spin-polarised): 16 s to 2.1 min each on 4 vCPUs (Intel Xeon), summing to 8.8 min.", "PBEsol+U search for the lowest filling of the orbitals (16 atoms, 2×2×2 k-mesh, spin-polarised, light settings): 66 s on 4 vCPUs (Intel Xeon).", "Together these used 2.2 vCPU-hours."]}}